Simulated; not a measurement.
{"subject": "A step of wet etching: the Si–O bond of Si(OSiH₃)₂F–OSiH₃, attacked in water by H₂O₂, keeping its O–O bond, with 3 further water molecules", "context": "The cluster is a free molecule that stands for one site of SiO₂, with no lattice to hold it. The etchant is met in peroxide baths. Clusters and etchants are crossed systematically, so this needn't be a workable etch, and one step's rate isn't a film's etch rate.", "cluster_smiles": "F[Si:1](O[SiH3])(O[SiH3])[O:2][SiH3]", "etchant_smiles": "[OH:3]O", "numbered_atoms": "1 is the centre, 2 leaves it, and 3 or an atom like it attacks. Protons on N, O, S and halogens are free to move, so the names are of the starting forms.", "total_charge": 0, "method": {"search": "A learned potential (OrbMol-v2), with a correction for the solvent that we fitted to DFT, searched at random for the complexes, intermediates and saddles, with protons passing directly or by way of the other molecules. It kept only paths on which the named etchant breaks the named bond, though a water may bind the centre too, and which leave the cluster's other bonds whole. So an attack by another of the molecules, on another bond or on a capping group may be faster. Most of that search ran on a quicker network that we taught to copy the potential, which then refined the lowest. All structures are closed shells, so no path by way of radicals, or of the solid's own electrons and holes, was searched.", "structures_and_vibrations": "B3LYP-D4 in PySCF, in a C-PCM continuum of water with SMD's radii (but at least 2 Å for metals), then converged the lowest candidates, followed each saddle downhill to both its ends by relaxations in short steps, and gave the vibrations, by differences of its forces. Its basis is def2-SVP on H to F, and def2-TZVP on heavier atoms without the main groups' f functions, with diffuse functions on N, chalcogens and halogens. Every structure, vibration and energy here is from DFT or beyond. ", "energies": "Final energies are single points by PySCF, in the def2-TZVPD basis with density fitting, in SMD's continuum of water at 25 °C, with SMD18's radii for Br and I and at least 2 Å for each metal. Elements past Kr have def2's scalar-relativistic core potentials, and there is no other relativity, no spin–orbit coupling and no counterpoise correction. The second continuum is C-PCM, with 1.2 times the van der Waals radii (1.32 Å for H, and at least 2.4 Å for metals) and no surface tensions. The values in a vacuum are on the same structures. There most ions with two or more negative charges don't bind their last electrons, which only the basis holds in. CCSD(T) is a composite estimate of its basis limit in a vacuum, with ωB97M-V's solvation energy added: Hartree–Fock in quadruple zeta, MP2's correlation extrapolated from triple and quadruple zeta (both by PySCF), and Psi4's DLPNO-CCSD(T) less its local MP2 in triple zeta, with its normal cut-offs, but for a tight one on pairs and looser ones on triples. The bases are jun-cc-pV(n+d)Z for H, B to F and Al to Cl, cc-pwCVnZ for the d block, and aug-cc-pwCVnZ less its highest diffuse shell for the heavier p block, with core potentials from Cu on. The d block's outer cores and the heavier p block's d shells are correlated, and other cores are frozen. On 14 small reactions of ours, the local approximation was 0.014 eV (0.6% of their mean size) from canonical CCSD(T) on average, and at most 0.04 eV (3%), and bound every complex a little too weakly.", "charges_and_bond_orders": "Charges, Wiberg's bond orders (both in intrinsic atomic orbitals) and frontier levels are ωB97M-V's in SMD. Atoms are numbered by their lines in that point's own structure, and angles are in degrees.", "free_energies": "A free energy adds to each method's energy the zero-point and thermal terms of a rigid rotor and harmonic oscillator, with Grimme's free-rotor entropy for soft modes, at 1 mol/L. Each state is the lowest arrangement that was found for it, with no symmetry number or entropy of conformers, so values are for one bond. Changes of conformer and of hydrogen bonds, the moves of protons away from an intermediate's centre or within the reactants' and products' complexes, and a metal's uptake of water are all taken to be fast.", "barriers_and_rates": "The barrier is the largest rise in free energy along the path, from the separate reactants, their complex, or any intermediate that is reached before that rise's top. B3LYP-D4, with estimated thermal terms, judges which minima off the path are so reached. But where such a minimum seemed deep enough to raise the barrier, and its way in lay within about 30 kJ/mol of that top, ωB97M-V at 25 °C settles it for all methods. Every method's barrier is along the path that is lowest by ωB97M-V, which needn't be its own lowest. Rates are Eyring's, with no tunnelling or recrossing. The continuum is that of pure water at 25 °C at every temperature, which is a rough stand-in for a hot or concentrated bath, and its own entropy is counted in the energy. Bringing molecules together costs a gas's entropy here, so a barrier from the separate reactants probably grows too fast with temperature, by roughly 15 kJ/mol in 100 K, and these rates give no reliable activation energy."}, "known_errors": "These calculations missed their check against measurements, in every method. On 31 measured rates of molecules in water, ωB97M-V's barriers are 13 kJ/mol (17%) off on average, which is over a hundredfold in rate. It orders 49 of 53 clearly different pairs of molecules' rates rightly, but its differences are about as far off as the measured ones are large. Against 19 etch rates of Si, Ge and their compounds, each taken as one site's barrier, it's 27 kJ/mol (30%) off, and orders only 16 of 21 clear pairs rightly, so it doesn't predict selectivities. Its 22 activation energies are 30 kJ/mol (51%) too low on average. No molecule tested an oxidation, fluoride's attack on Si, or any bond of Si or Ge but Si–O, and nothing tested HfO₂, ZrO₂, a low-k film or any III–V compound but AlN. For Si–O bonds, ωB97M-V's barriers are 13 kJ/mol (19%) too high on average for four methylsiloxanes with H₃O⁺ and OH⁻, but 30 (30%) too low against six etch rates of silica. In our own tests, three new searches in place of the one, with an earlier and less thorough way of following them up, moved 102 barriers by 4 kJ/mol (6%) on average, 13 of them by over 10, and by at most 26. Converging and vibrating the structures again in a triple-zeta basis on every atom moved 21 smaller cases' barriers by 1.2 kJ/mol (1.4%) on average, and by at most 4. The forces leave out the grid's response. Adding it, on a finer grid, moved 34 structures' free energies by 0.3 kJ/mol on average (0.4% of a typical barrier), and by at most 3.", "separate_reactants": {"about": "The zero of every level is the cluster alone at 1 mol/L, and the etchant together with its waters at 1 mol/L, each in the continuum.", "cluster": {"centre": "Si2", "centre's_charge": 2.02, "centre's_neighbours": [{"atoms": "Si2–O7", "group": "O(Si), which leaves", "length_ang": 1.605, "bond_order": 0.75, "charge": -1.02, "hydrogen_bonds_accepted": 0}, {"atoms": "Si2–F1", "group": "F", "length_ang": 1.605, "bond_order": 0.63, "charge": -0.58, "hydrogen_bonds_accepted": 0, "angle_from_the_leaving_atom": 107}, {"atoms": "Si2–O3", "group": "O(Si)", "length_ang": 1.606, "bond_order": 0.75, "charge": -1.02, "hydrogen_bonds_accepted": 0, "angle_from_the_leaving_atom": 112}, {"atoms": "Si2–O5", "group": "O(Si)", "length_ang": 1.606, "bond_order": 0.75, "charge": -1.02, "hydrogen_bonds_accepted": 0, "angle_from_the_leaving_atom": 112}], "highest_filled_eV": -11.24, "lowest_empty_eV": 0.705}, "etchant_with_its_waters": {"molecules": "H₂O₂ + 3 H₂O", "highest_filled_eV": -10.452}}, "mechanism": "associative: the centre takes a new group, and the bond breaks afterwards", "lowest_path_found": [{"point": "the reactants' complex", "molecules": "Si₄H₉O₃F + H₂O₂ + 3 H₂O", "free_energy_at_25_C_kJ_per_mol": {"ωB97M-V": 30.8, "PBE0-D3(BJ)": 34.0, "r²SCAN-D4": 29.7, "LC-ωPBE-D3(BJ)": 34.4, "ωB97M-V in C-PCM": 31.3}, "energy_without_thermal_terms_by_ωB97M-V_kJ_per_mol": -31.9, "centre": "Si2", "centre's_charge": 2.0, "centre's_neighbours": [{"atoms": "Si2–O7", "group": "O(Si), which leaves", "length_ang": 1.603, "bond_order": 0.76, "charge": -1.01, "hydrogen_bonds_accepted": 0}, {"atoms": "Si2–F1", "group": "F", "length_ang": 1.61, "bond_order": 0.62, "charge": -0.58, "hydrogen_bonds_accepted": 0, "angle_from_the_leaving_atom": 105}, {"atoms": "Si2–O3", "group": "O(Si)", "length_ang": 1.598, "bond_order": 0.77, "charge": -1.01, "hydrogen_bonds_accepted": 0, "angle_from_the_leaving_atom": 115}, {"atoms": "Si2–O5", "group": "O(Si)", "length_ang": 1.623, "bond_order": 0.72, "charge": -1.01, "hydrogen_bonds_accepted": 1, "angle_from_the_leaving_atom": 113}]}, {"point": "saddle 1", "what": "Between the two ends of its descents, Si2–O9 forms and H23 moves from O9 to O12.", "unstable_mode_per_cm": "351i", "that_mode_mostly_changes": ["O12–H23", "O9–H23"], "free_energy_at_25_C_kJ_per_mol": {"ωB97M-V": 54.7, "PBE0-D3(BJ)": 55.5, "r²SCAN-D4": 44.0, "LC-ωPBE-D3(BJ)": 54.6, "ωB97M-V in C-PCM": 60.9}, "energy_without_thermal_terms_by_ωB97M-V_kJ_per_mol": -5.4, "note": "By ωB97M-V, with the thermal terms, it lies under a neighbouring minimum, and so is no barrier from that side.", "centre": "Si2", "centre's_charge": 1.91, "centre's_neighbours": [{"atoms": "Si2–O7", "group": "O(Si), which leaves", "length_ang": 1.633, "bond_order": 0.72, "charge": -1.01, "hydrogen_bonds_accepted": 0}, {"atoms": "Si2–F1", "group": "F", "length_ang": 1.691, "bond_order": 0.52, "charge": -0.62, "hydrogen_bonds_accepted": 0, "angle_from_the_leaving_atom": 94}, {"atoms": "Si2–O3", "group": "O(Si)", "length_ang": 1.671, "bond_order": 0.66, "charge": -1.0, "hydrogen_bonds_accepted": 1, "angle_from_the_leaving_atom": 117}, {"atoms": "Si2–O5", "group": "O(Si)", "length_ang": 1.643, "bond_order": 0.7, "charge": -1.01, "hydrogen_bonds_accepted": 0, "angle_from_the_leaving_atom": 122}, {"atoms": "Si2–O9", "group": "OH(O)", "length_ang": 1.936, "bond_order": 0.37, "charge": -0.42, "hydrogen_bonds_accepted": 0, "angle_from_the_leaving_atom": 90}], "other_changing_bonds": [{"atoms": "O9–H23", "length_ang": 1.176, "bond_order": 0.45}, {"atoms": "O12–H23", "length_ang": 1.239, "bond_order": 0.39}], "other_imaginary_modes_counted_as_real_per_cm": ["14i"]}, {"point": "intermediate 1", "what": "an adduct", "molecules": "Si₄H₁₀O₅F⁻ + H₃O⁺ + 2 H₂O", "free_energy_at_25_C_kJ_per_mol": {"ωB97M-V": 58.9, "PBE0-D3(BJ)": 59.8, "r²SCAN-D4": 48.4, "LC-ωPBE-D3(BJ)": 59.5, "ωB97M-V in C-PCM": 71.2}, "energy_without_thermal_terms_by_ωB97M-V_kJ_per_mol": -8.9, "centre": "Si2", "centre's_charge": 1.89, "centre's_neighbours": [{"atoms": "Si2–O7", "group": "O(Si), which leaves", "length_ang": 1.653, "bond_order": 0.69, "charge": -1.01, "hydrogen_bonds_accepted": 0}, {"atoms": "Si2–F1", "group": "F", "length_ang": 1.73, "bond_order": 0.48, "charge": -0.62, "hydrogen_bonds_accepted": 0, "angle_from_the_leaving_atom": 92}, {"atoms": "Si2–O3", "group": "O(Si)", "length_ang": 1.652, "bond_order": 0.7, "charge": -1.01, "hydrogen_bonds_accepted": 0, "angle_from_the_leaving_atom": 122}, {"atoms": "Si2–O5", "group": "O(Si)", "length_ang": 1.681, "bond_order": 0.65, "charge": -1.0, "hydrogen_bonds_accepted": 1, "angle_from_the_leaving_atom": 120}, {"atoms": "Si2–O9", "group": "O(O)", "length_ang": 1.827, "bond_order": 0.47, "charge": -0.49, "hydrogen_bonds_accepted": 1, "angle_from_the_leaving_atom": 85}]}, {"point": "saddle 2", "what": "Between the two ends of its descents, H23 moves from O12 to O7.", "unstable_mode_per_cm": "372i", "that_mode_mostly_changes": ["O12–H23", "O7–H23"], "free_energy_at_25_C_kJ_per_mol": {"ωB97M-V": 78.7, "PBE0-D3(BJ)": 76.3, "r²SCAN-D4": 65.1, "LC-ωPBE-D3(BJ)": 76.7, "ωB97M-V in C-PCM": 80.7}, "energy_without_thermal_terms_by_ωB97M-V_kJ_per_mol": 15.0, "centre": "Si2", "centre's_charge": 1.9, "centre's_neighbours": [{"atoms": "Si2–O7", "group": "OH(Si), which leaves", "length_ang": 1.832, "bond_order": 0.44, "charge": -0.89, "hydrogen_bonds_accepted": 0}, {"atoms": "Si2–F1", "group": "F", "length_ang": 1.705, "bond_order": 0.5, "charge": -0.61, "hydrogen_bonds_accepted": 0, "angle_from_the_leaving_atom": 172}, {"atoms": "Si2–O3", "group": "O(Si)", "length_ang": 1.653, "bond_order": 0.68, "charge": -1.01, "hydrogen_bonds_accepted": 0, "angle_from_the_leaving_atom": 87}, {"atoms": "Si2–O5", "group": "O(Si)", "length_ang": 1.638, "bond_order": 0.71, "charge": -1.01, "hydrogen_bonds_accepted": 0, "angle_from_the_leaving_atom": 94}, {"atoms": "Si2–O9", "group": "O(O)", "length_ang": 1.711, "bond_order": 0.65, "charge": -0.54, "hydrogen_bonds_accepted": 0, "angle_from_the_leaving_atom": 83}], "other_changing_bonds": [{"atoms": "O7–H23", "length_ang": 1.162, "bond_order": 0.46}, {"atoms": "O12–H23", "length_ang": 1.258, "bond_order": 0.37}]}, {"point": "intermediate 2", "what": "an adduct", "molecules": "Si₄H₁₁O₅F + 3 H₂O", "free_energy_at_25_C_kJ_per_mol": {"ωB97M-V": 78.5, "PBE0-D3(BJ)": 76.8, "r²SCAN-D4": 67.8, "LC-ωPBE-D3(BJ)": 76.9, "ωB97M-V in C-PCM": 80.9}, "energy_without_thermal_terms_by_ωB97M-V_kJ_per_mol": 11.5, "centre": "Si2", "centre's_charge": 1.9, "centre's_neighbours": [{"atoms": "Si2–O7", "group": "OH(Si), which leaves", "length_ang": 1.86, "bond_order": 0.41, "charge": -0.86, "hydrogen_bonds_accepted": 0}, {"atoms": "Si2–F1", "group": "F", "length_ang": 1.697, "bond_order": 0.51, "charge": -0.6, "hydrogen_bonds_accepted": 0, "angle_from_the_leaving_atom": 173}, {"atoms": "Si2–O3", "group": "O(Si)", "length_ang": 1.649, "bond_order": 0.68, "charge": -1.01, "hydrogen_bonds_accepted": 0, "angle_from_the_leaving_atom": 86}, {"atoms": "Si2–O5", "group": "O(Si)", "length_ang": 1.638, "bond_order": 0.71, "charge": -1.01, "hydrogen_bonds_accepted": 0, "angle_from_the_leaving_atom": 93}, {"atoms": "Si2–O9", "group": "O(O)", "length_ang": 1.706, "bond_order": 0.66, "charge": -0.54, "hydrogen_bonds_accepted": 0, "angle_from_the_leaving_atom": 82}]}, {"point": "saddle 3", "what": "Between the two ends of its descents, Si2–O7 breaks.", "unstable_mode_per_cm": "123i", "that_mode_mostly_changes": ["Si2–O7"], "free_energy_at_25_C_kJ_per_mol": {"ωB97M-V": 80.2, "PBE0-D3(BJ)": 85.3, "r²SCAN-D4": 76.7, "LC-ωPBE-D3(BJ)": 86.6, "ωB97M-V in C-PCM": 79.8}, "energy_without_thermal_terms_by_ωB97M-V_kJ_per_mol": 12.3, "centre": "Si2", "centre's_charge": 1.95, "centre's_neighbours": [{"atoms": "Si2–O7", "group": "OH(Si), which leaves", "length_ang": 2.316, "bond_order": 0.18, "charge": -0.87, "hydrogen_bonds_accepted": 0}, {"atoms": "Si2–F1", "group": "F", "length_ang": 1.63, "bond_order": 0.6, "charge": -0.59, "hydrogen_bonds_accepted": 0, "angle_from_the_leaving_atom": 177}, {"atoms": "Si2–O3", "group": "O(Si)", "length_ang": 1.618, "bond_order": 0.73, "charge": -1.01, "hydrogen_bonds_accepted": 0, "angle_from_the_leaving_atom": 80}, {"atoms": "Si2–O5", "group": "O(Si)", "length_ang": 1.63, "bond_order": 0.72, "charge": -1.0, "hydrogen_bonds_accepted": 1, "angle_from_the_leaving_atom": 82}, {"atoms": "Si2–O9", "group": "O(O)", "length_ang": 1.672, "bond_order": 0.69, "charge": -0.56, "hydrogen_bonds_accepted": 0, "angle_from_the_leaving_atom": 76}]}, {"point": "the products' complex", "molecules": "Si₃H₇O₄F + SiH₄O + 3 H₂O", "free_energy_at_25_C_kJ_per_mol": {"ωB97M-V": 60.7, "PBE0-D3(BJ)": 59.0, "r²SCAN-D4": 53.9, "LC-ωPBE-D3(BJ)": 63.2, "ωB97M-V in C-PCM": 62.5}, "energy_without_thermal_terms_by_ωB97M-V_kJ_per_mol": -3.6, "centre": "Si2", "centre's_charge": 2.02, "centre's_neighbours": [{"atoms": "Si2–O7", "group": "OH(Si), which leaves", "length_ang": 3.826, "bond_order": 0, "charge": -0.9, "hydrogen_bonds_accepted": 1}, {"atoms": "Si2–F1", "group": "F", "length_ang": 1.602, "bond_order": 0.64, "charge": -0.57, "hydrogen_bonds_accepted": 0}, {"atoms": "Si2–O3", "group": "O(Si)", "length_ang": 1.591, "bond_order": 0.78, "charge": -1.01, "hydrogen_bonds_accepted": 0}, {"atoms": "Si2–O5", "group": "O(Si)", "length_ang": 1.59, "bond_order": 0.77, "charge": -1.01, "hydrogen_bonds_accepted": 0}, {"atoms": "Si2–O10", "group": "O(O)", "length_ang": 1.662, "bond_order": 0.67, "charge": -0.56, "hydrogen_bonds_accepted": 1}]}], "barrier": {"at_25_C_kJ_per_mol": {"ωB97M-V": 80.2, "PBE0-D3(BJ)": 85.3, "r²SCAN-D4": 76.7, "LC-ωPBE-D3(BJ)": 86.6, "ωB97M-V in C-PCM": 80.9}, "range_over_the_methods_kJ_per_mol": 9.9, "that_range_as_percent_of_ωB97M-V's_barrier": 12, "by_ωB97M-V_it_runs": "from the separate reactants to saddle 3", "its_parts_by_ωB97M-V_kJ_per_mol": {"energy_in_a_vacuum": -31.3, "the_continuum": 43.5, "zero_point_energy": 6.7, "thermal_enthalpy": -3.4, "minus_T_times_entropy": 64.6}, "the_same_rise_by_the_structures'_B3LYP-D4_kJ_per_mol": 83.7}, "rates": [{"celsius": 25, "barrier_by_ωB97M-V_kJ_per_mol": 80.2, "log10_of_the_rate_per_second_with_1_mol_per_L_of_etchant": {"ωB97M-V": -1.3, "PBE0-D3(BJ)": -2.1, "r²SCAN-D4": -0.6, "LC-ωPBE-D3(BJ)": -2.4, "ωB97M-V in C-PCM": -1.4}, "log10_of_the_dilute_rate_constant_from_the_separate_reactants_by_ωB97M-V_L_per_mol_s": -1.3}, {"celsius": 80, "barrier_by_ωB97M-V_kJ_per_mol": 91.8, "log10_of_the_rate_per_second_with_1_mol_per_L_of_etchant": {"ωB97M-V": -0.7, "PBE0-D3(BJ)": -1.5, "r²SCAN-D4": -0.2, "LC-ωPBE-D3(BJ)": -1.7, "ωB97M-V in C-PCM": -0.9}}], "another_path": {"mechanism": "associative: the centre takes a new group, and the bond breaks afterwards", "points": ["the reactants' complex", "saddle 1", "intermediate 1", {"point": "saddle 4", "what": "Between the two ends of its descents, Si2–O7 breaks and H26 moves from O12 to O7.", "unstable_mode_per_cm": "128i", "that_mode_mostly_changes": ["Si2–O7"], "free_energy_at_25_C_kJ_per_mol": {"ωB97M-V": 84.5, "PBE0-D3(BJ)": 90.4, "r²SCAN-D4": 82.9, "LC-ωPBE-D3(BJ)": 90.5, "ωB97M-V in C-PCM": 85.1}, "energy_without_thermal_terms_by_ωB97M-V_kJ_per_mol": 23.7, "centre": "Si2", "centre's_charge": 1.96, "centre's_neighbours": [{"atoms": "Si2–O7", "group": "OH(Si), which leaves", "length_ang": 2.337, "bond_order": 0.17, "charge": -0.88, "hydrogen_bonds_accepted": 0}, {"atoms": "Si2–F1", "group": "F", "length_ang": 1.631, "bond_order": 0.59, "charge": -0.6, "hydrogen_bonds_accepted": 0, "angle_from_the_leaving_atom": 176}, {"atoms": "Si2–O3", "group": "O(Si)", "length_ang": 1.613, "bond_order": 0.76, "charge": -1.01, "hydrogen_bonds_accepted": 0, "angle_from_the_leaving_atom": 83}, {"atoms": "Si2–O5", "group": "O(Si)", "length_ang": 1.618, "bond_order": 0.73, "charge": -1.01, "hydrogen_bonds_accepted": 0, "angle_from_the_leaving_atom": 79}, {"atoms": "Si2–O9", "group": "O(O)", "length_ang": 1.682, "bond_order": 0.66, "charge": -0.55, "hydrogen_bonds_accepted": 0, "angle_from_the_leaving_atom": 76}], "other_changing_bonds": [{"atoms": "O12–H26", "length_ang": 1.564, "bond_order": 0.17}]}, "the products' complex"], "barrier_at_25_C_kJ_per_mol": {"ωB97M-V": 84.5, "PBE0-D3(BJ)": 90.4, "r²SCAN-D4": 82.9, "LC-ωPBE-D3(BJ)": 90.5, "ωB97M-V in C-PCM": 85.1}}, "net_reaction": {"about": "That bond's reaction with the neutral reagent, between separate molecules in the continuum with no explicit water, each at 1 mol/L but for water, which is pure. Against eight measured equilibria, ωB97M-V's net reactions are 28 kJ/mol (109%) too favourable for the four in which HF replaces a borate's OH, and 6 (47%) off on average for the rest.", "smiles": "F[Si](O[SiH3])(O[SiH3])O[SiH3] + OO >> OO[Si](F)(O[SiH3])O[SiH3] + O[SiH3]", "free_energy_at_25_C_kJ_per_mol": {"ωB97M-V": 34.8, "PBE0-D3(BJ)": 37.7, "r²SCAN-D4": 32.2, "LC-ωPBE-D3(BJ)": 40.5, "CCSD(T)": 36.0, "ωB97M-V in C-PCM": 35.1}, "energy_without_thermal_terms_by_ωB97M-V_kJ_per_mol": 36.2}, "starts_in_the_search": 10371, "series": ["Si–OSiH₃, with F or OSiH₃ on the centre, in which what changes is the number of OSiH₃ groups on the centre", "Si(OSiH₃)₂R–OSiH₃, in which what changes is the group R on the centre", "Si(OSiH₃)₂F–OSiH₃ with each etchant"], "structures_ang": {"the separate cluster": ["F -1.086 2.367 -0.563", "Si -0.433 0.937 -0.238", "O 0.934 1.213 0.558", "Si 2.558 0.988 0.772", "O -1.490 0.125 0.658", "Si -1.911 -0.629 2.069", "O -0.168 0.209 -1.644", "Si -0.313 -1.086 -2.662", "H 3.202 2.317 0.859", "H 2.765 0.236 2.030", "H 3.104 0.226 -0.376", "H -2.403 -1.984 1.737", "H -2.980 0.158 2.723", "H -0.724 -0.715 2.952", "H 1.004 -1.755 -2.765", "H -0.735 -0.583 -3.988", "H -1.322 -2.026 -2.122"], "the reactants' complex": ["F 2.457 2.335 1.331", "Si 1.286 1.263 1.062", "O -0.098 2.015 1.338", "Si -1.485 2.360 2.165", "O 1.394 0.858 -0.506", "Si 2.322 -0.073 -1.536", "O 1.599 0.035 2.043", "Si 1.258 -1.420 2.750", "O -2.253 -0.319 0.275", "O -1.031 -0.951 0.705", "O -0.676 -2.723 -1.278", "O -1.056 -1.002 -3.365", "O -1.181 1.215 -1.714", "H -1.230 3.553 3.006", "H -2.551 2.659 1.187", "H -1.859 1.216 3.025", "H 3.731 0.374 -1.448", "H 2.213 -1.493 -1.140", "H 1.791 0.138 -2.897", "H 1.098 -2.463 1.715", "H 0.039 -1.306 3.579", "H 2.417 -1.749 3.612", "H -1.940 0.308 -0.426", "H -0.893 -1.653 0.008", "H -0.812 -2.158 -2.081", "H -0.267 -0.929 -3.923", "H -1.102 -0.148 -2.876", "H -1.382 -3.386 -1.312", "H -1.511 2.097 -1.941", "H -0.280 1.346 -1.360"], "saddle 1": ["F -1.921 -1.476 -0.905", "Si -1.065 -0.369 0.044", "O -0.152 -1.559 0.779", "Si -0.484 -3.169 1.049", "O -0.456 0.450 -1.244", "Si -0.330 0.204 -2.869", "O -2.397 0.144 0.838", "Si -3.028 1.062 2.045", "O 0.008 0.905 1.031", "O 0.108 0.607 2.430", "O 2.457 2.986 -1.725", "O 2.291 1.302 0.354", "O 2.588 -1.299 -0.181", "H 0.478 -3.623 2.078", "H -0.292 -3.953 -0.192", "H -1.870 -3.328 1.545", "H 0.315 -1.102 -3.147", "H 0.517 1.295 -3.406", "H -1.661 0.255 -3.519", "H -2.926 0.348 3.340", "H -2.354 2.377 2.142", "H -4.460 1.277 1.724", "H 1.109 1.124 0.678", "H 0.362 -0.340 2.420", "H 2.337 1.912 -0.435", "H 2.124 3.867 -1.489", "H 1.904 2.707 -2.473", "H 2.570 0.395 0.050", "H 1.683 -1.454 0.156", "H 2.548 -1.543 -1.118"], "intermediate 1": ["F -1.727 -1.451 -0.141", "Si -0.349 -0.679 0.564", "O -0.504 -1.549 1.959", "Si -1.536 -2.702 2.522", "O 0.650 -1.307 -0.634", "Si 0.470 -2.652 -1.595", "O -1.028 0.817 0.380", "Si -2.409 1.401 -0.303", "O 1.076 0.237 1.248", "O 2.230 -0.596 1.477", "O 0.414 4.258 0.139", "O 1.989 2.197 0.007", "O 1.834 0.808 -2.166", "H -2.927 -2.191 2.584", "H -1.088 -3.051 3.891", "H -1.498 -3.920 1.677", "H 1.802 -2.910 -2.191", "H -0.508 -2.405 -2.679", "H 0.052 -3.817 -0.784", "H -3.612 0.927 0.421", "H -2.337 2.881 -0.200", "H -2.503 1.024 -1.733", "H 1.577 1.420 0.588", "H 2.358 -1.018 0.604", "H -0.527 4.028 0.054", "H 0.575 4.910 -0.562", "H 1.355 2.991 0.023", "H 1.992 1.795 -0.927", "H 1.489 0.022 -1.690", "H 2.688 0.530 -2.534"], "saddle 2": ["F 0.021 2.286 -0.933", "Si 0.388 0.666 -0.549", "O 1.980 0.857 -0.953", "Si 2.999 2.067 -1.422", "O -0.047 0.834 1.021", "Si 0.266 0.320 2.549", "O 0.748 -1.122 -0.377", "Si 2.246 -1.839 -0.665", "O -0.789 0.097 -1.653", "O -1.767 1.028 -2.169", "O -2.863 -1.084 1.453", "O -1.126 -2.546 0.186", "O -3.611 1.026 -0.072", "H 2.588 2.616 -2.736", "H 4.348 1.467 -1.535", "H 3.020 3.153 -0.414", "H -0.789 0.863 3.435", "H 0.277 -1.159 2.634", "H 1.589 0.835 2.982", "H 1.998 -3.278 -0.410", "H 3.261 -1.341 0.284", "H 2.671 -1.652 -2.066", "H -0.144 -1.813 -0.098", "H -1.312 1.895 -2.105", "H -3.453 1.854 0.408", "H -3.148 -0.308 0.902", "H -1.822 -1.995 0.681", "H -0.837 -3.237 0.805", "H -3.011 1.070 -0.850", "H -3.679 -1.561 1.668"], "intermediate 2": ["F -0.037 2.321 -0.907", "Si 0.369 0.725 -0.496", "O 1.948 0.911 -0.934", "Si 2.966 2.110 -1.437", "O -0.023 0.912 1.083", "Si 0.345 0.288 2.562", "O 0.776 -1.077 -0.277", "Si 2.291 -1.767 -0.594", "O -0.802 0.093 -1.564", "O -1.820 0.980 -2.079", "O -3.085 -1.385 1.342", "O -1.053 -2.629 0.213", "O -3.697 0.896 -0.009", "H 2.532 2.641 -2.751", "H 4.310 1.502 -1.563", "H 3.003 3.209 -0.443", "H -0.042 1.294 3.577", "H -0.403 -0.967 2.802", "H 1.801 0.017 2.655", "H 2.081 -3.203 -0.300", "H 3.311 -1.214 0.316", "H 2.663 -1.598 -2.011", "H -0.057 -1.763 -0.067", "H -1.396 1.864 -2.040", "H -3.538 1.688 0.527", "H -3.295 -0.530 0.884", "H -1.393 -3.013 -0.611", "H -1.831 -2.146 0.635", "H -3.074 0.976 -0.766", "H -2.851 -1.138 2.250"], "saddle 3": ["F 2.638 0.338 -0.164", "Si 1.083 0.263 0.319", "O 1.242 0.259 1.928", "Si 2.336 0.262 3.168", "O 0.653 -1.146 -0.379", "Si -0.377 -2.407 -0.017", "O -1.143 0.253 0.957", "Si -1.656 0.560 2.511", "O 0.468 1.678 -0.327", "O 1.180 2.157 -1.496", "O 0.822 -1.200 -3.246", "O -2.547 0.825 -1.168", "O -0.638 1.085 -3.140", "H 1.567 0.354 4.427", "H 3.243 1.426 3.036", "H 3.122 -0.994 3.139", "H 0.228 -3.604 -0.646", "H -1.713 -2.171 -0.604", "H -0.464 -2.600 1.445", "H -1.238 -0.558 3.383", "H -1.092 1.832 3.017", "H -3.136 0.656 2.488", "H -3.139 0.095 -1.406", "H -1.732 0.483 0.169", "H 0.537 1.886 -2.210", "H 1.690 -1.086 -3.662", "H 1.001 -1.223 -2.286", "H -1.906 0.895 -1.917", "H -0.151 0.236 -3.313", "H -0.878 1.445 -4.008"], "the products' complex": ["F -3.042 -1.057 2.018", "Si -1.635 -0.833 1.286", "O -0.887 0.368 2.014", "Si -0.463 1.869 2.554", "O -0.834 -2.206 1.298", "Si 0.294 -3.387 1.050", "O 1.470 0.342 -0.616", "Si 2.604 -0.107 0.496", "O -2.594 0.769 -0.458", "O -1.947 -0.524 -0.317", "O 0.022 -1.109 -2.299", "O -0.450 2.152 -1.182", "O -0.435 1.193 -3.798", "H 0.844 2.227 1.963", "H -1.496 2.847 2.147", "H -0.358 1.813 4.029", "H 1.064 -3.573 2.300", "H -0.422 -4.632 0.694", "H 1.192 -2.979 -0.052", "H 1.982 -0.750 1.681", "H 3.578 -1.057 -0.099", "H 3.296 1.129 0.923", "H -1.819 1.347 -0.737", "H 1.022 -0.313 -1.228", "H -0.111 -0.384 -2.954", "H -0.773 -1.057 -1.734", "H 0.330 1.629 -0.867", "H -0.329 3.058 -0.860", "H -0.432 1.702 -2.956", "H 0.328 1.524 -4.295"], "saddle 4": ["F -1.241 0.886 2.949", "Si -0.728 0.716 1.410", "O -1.414 -0.696 1.037", "Si -1.736 -1.728 -0.216", "O -1.325 2.061 0.738", "Si -2.148 3.455 1.080", "O 0.129 0.556 -0.759", "Si -0.211 1.667 -1.946", "O 0.939 0.717 1.632", "O 1.312 0.039 2.856", "O 2.483 -2.136 1.492", "O 2.235 -0.922 -0.979", "O 1.477 -2.748 -2.914", "H -2.376 -1.008 -1.339", "H -2.677 -2.737 0.322", "H -0.502 -2.405 -0.669", "H -3.482 3.126 1.634", "H -2.292 4.195 -0.192", "H -1.381 4.261 2.058", "H 0.283 3.017 -1.586", "H 0.471 1.223 -3.188", "H -1.671 1.712 -2.172", "H 1.776 0.744 3.345", "H 0.673 -3.173 -2.574", "H 2.140 -1.439 2.089", "H 0.965 -0.020 -0.846", "H 2.020 -1.613 -1.648", "H 1.856 -2.870 1.583", "H 2.091 -3.483 -3.075", "H 2.333 -1.401 -0.120"]}, "run_times": ["search by a learned potential (OrbMol-v2) plus a model of solvation (30 atoms): 664 s on 32 vCPUs (Intel Xeon).", "convergence of saddles, with the descents to their ends, by B3LYP-D4 in C-PCM water, in PySCF, 4 runs (30 atoms): 638 to 913 s each on 16 vCPUs (AMD EPYC).", "relaxation of the lowest candidates by B3LYP-D4 in C-PCM water, in PySCF, 5 runs (30 atoms): 55 to 756 s each on 16 vCPUs (AMD EPYC, Intel Xeon).", "vibrations by B3LYP-D4 in C-PCM water, in PySCF, 8 runs (30 atoms): 596 to 1,032 s each on 32 vCPUs (AMD EPYC, Intel Xeon).", "search by a learned potential (OrbMol-v2) plus a model of solvation, 3 runs (13 to 17 atoms): 111 to 192 s each on 16 vCPUs (AMD EPYC).", "relaxation of the lowest candidates by B3LYP-D4 in C-PCM water, in PySCF, 2 runs (15 to 17 atoms): 213 to 242 s each on 8 vCPUs (AMD EPYC, Intel Xeon).", "vibrations by B3LYP-D4 in C-PCM water, in PySCF, 2 runs (15 to 17 atoms): 227 to 265 s each on 16 vCPUs (AMD EPYC).", "relaxation of the lowest candidates by B3LYP-D4 in C-PCM water, in PySCF, 3 runs (4 to 13 atoms): 17 to 130 s each on 4 vCPUs (AMD EPYC).", "vibrations by B3LYP-D4 in C-PCM water, in PySCF, 3 runs (4 to 13 atoms): 13 to 184 s each on 4 vCPUs (AMD EPYC, Intel Xeon).", "search by a learned potential (OrbMol-v2) plus a model of solvation, 2 runs (4 to 6 atoms): 18 to 60 s each on 4 vCPUs (AMD EPYC).", "def2-TZVPD single points in PySCF, in four functionals in SMD water, and in ωB97M-V also in C-PCM and a vacuum, 8 runs (30 atoms): 676 to 840 s each on 8 vCPUs (AMD EPYC).", "def2-TZVPD single points in PySCF, in four functionals in SMD water, and in ωB97M-V also in C-PCM and a vacuum, 5 runs (4 to 17 atoms): 22 to 256 s each on 4 vCPUs (AMD EPYC, Intel Xeon)."]}